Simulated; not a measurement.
{"formula": "LaCu4Ga", "space_group": "Cmmm", "property": "plasma frequency and Fermi velocity", "method": {"name": "r²SCAN", "program": "The DFT code and BoltzTraP2 26.3.1", "known_error": "In our tests on 28 metals, its plasma frequencies missed the measured ones by 13% in the median and were mostly too high, most of all in the magnets Fe and FeSn, at 1.7 and 2.6 times the measured."}, "notes": ["BoltzTraP2 interpolated the bands from 888 irreducible k-points. The sums over the Fermi surface are at 300 K, without spin–orbit coupling. The plasma frequency is Drude's, unscreened. All electrons are taken to have one mean free path λ, which isn't calculated. Correlations that make electrons heavier are left out."], "structure": {"cell": {"a": 5.219, "b": 8.916, "c": 4.154}, "sites": [["La", "2a", 0, 0, 0], ["Cu", "4f", 0.25, 0.25, 0.5], ["Cu", "4i", 0, 0.3309, 0], ["Ga", "2c", 0.5, 0, 0.5]], "relaxed_in": "r²SCAN", "starting_structure": "a calculated one, made by putting other elements into a structure from the Materials Project or the Crystallography Open Database and relaxing it with the learned potential PET-OMat"}, "values": {"plasma_frequency_eV": 4.98, "rms_fermi_velocity_1e5_m_per_s": 5.56, "resistivity_times_mean_free_path_1e-16_ohm_m2": 11.8, "lowest_plasma_frequency_eV": 4.24, "highest_plasma_frequency_eV": 5.48, "resistivity_times_mean_free_path_along_best_axis_1e-16_ohm_m2": 10.1, "resistivity_times_mean_free_path_along_worst_axis_1e-16_ohm_m2": 15.3}, "ground_state": {"method": "r²SCAN", "program": "dft", "energy_above_hull_meV_per_atom": 8, "magnetic_order": "none"}, "notes_on_the_results": {"notes": ["The plasma frequency is 5.48 eV along c, 5.13 along b and 4.24 along a, with a root mean square of 4.98. On their own k-mesh, these sums have 0.49 states per eV and atom at the Fermi level.", "The resistivity times λ is 10.1 × 10⁻¹⁶ Ω m² along c, 11.2 along b and 15.3 along a, with a harmonic mean of 11.8."]}, "run_times": {"this_property": ["r²SCAN single point with band energies (6 atoms, 504 k-points, bands at 135 k-points): 16 s on 4 vCPUs (AMD EPYC).", "r²SCAN single point with band energies, 4 runs (6 atoms, 504 k-points): from 9 s (bands at 320 k-points) to 16 s (bands at 888 k-points) on 16 vCPUs (AMD EPYC), summing to 47 s.", "BoltzTraP2, band interpolation and Boltzmann transport, 3 runs (6 atoms, 4 bands): from 6 s (135 irreducible k-points) to 11 s (888 irreducible k-points) on 4 vCPUs (AMD EPYC), summing to 26 s.", "Together these used 15 vCPU-minutes."]}}